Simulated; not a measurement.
{"material": "amorphous Si₉₅Zn₅ oxide", "family": "silicate glasses and oxynitrides", "design": {"base": "Si", "second": "Zn", "second_percent": 5, "third": null, "third_percent": 0, "fourth": null, "fourth_percent": 0, "nitrogen": 0}, "nominal_atomic_percent": {"O": 66.1, "Si": 32.2, "Zn": 1.69}, "method": "One cell of this glass, which learned potentials quenched from the melt and DFT then relaxed. One cell's values scatter about the glass's. Springs kept the hot anions from pairing. So fast a quench leaves more disorder than a real glass has, and the composition may really crystallise or unmix. VASP then calculated the cells in r²SCAN+rVV10 at one k-point, without spin. A cell counts as relaxed if no force is over 0.15 eV/Å. A learned potential proposes how the ions follow a strain or a field, and directions in which it slides are pinned. That can leave one cell's modulus a fifth too high. The moduli are Voigt's averages, an upper bound. Neighbours are counted within 1.32 times the cation's usual distance to its three nearest anions, and their means are over the cations. The mean bond length averages each kind of bond's median. The formation energy is from the elements' crystals and molecules, whose runs had their own cutoff and k-meshes, with no correction. The electrons' responses are plain r²SCAN's. The spectrum is of independent electrons on a finer mesh, with the empty bands raised by HSE06's shift. Tauc's line is fitted where α is 30,000 to 200,000 per cm, and no gap is given where it ends well below the cells' lowest transitions. The index is at 633 nm, from ε∞ in a finite field, with that spectrum's dispersion.", "check_against_measurements": {"summary": "Against measurements on dense films and bulk glasses of oxides and oxynitrides, this method's mean error, and its root-mean-square error in a change, were: density 1% low and 5% (45 cases); Young's modulus 18% low and 21% (29 cases); index 1% high and 3% (34 cases); dielectric constant κ 3% low and 37% (76 cases); Tauc gap 13% low and 23% (31 cases, and 1 with no value). Over amorphous materials of all sorts, they were 1% high and 2% for 50 bond lengths, and 1% high and 13% for 53 coordination numbers. No formation energy or thermal conductivity was compared.", "properties": {"density": {"bar": "met", "least_change_taken_as_resolved": "12%"}, "Young's modulus": {"bar": "missed, with an error in a change of 21% (23% among films), against a bar of 11% and 64% for predicting no change", "least_change_taken_as_resolved": "26%"}, "refractive index": {"bar": "missed, with an error in a change of 4.1% among films, against a bar of 3.5% and 19% for predicting no change", "least_change_taken_as_resolved": "7%"}, "dielectric constant κ": {"bar": "missed, with an error in a change of 37% (45% among films), against a bar of 15% and 90% for predicting no change", "least_change_taken_as_resolved": "57%"}, "Tauc gap": {"bar": "missed, with an error in a change of 23%, against a bar of 9% and 39% for predicting no change", "least_change_taken_as_resolved": "26%"}, "mean bond length": {"bar": "missed, with an error in a change of 2.7% among films, against a bar of 2% and 22% for predicting no change", "least_change_taken_as_resolved": "4%"}, "mean coordination number": {"bar": "missed, with an error in a change of 13% (15% among films), against a bar of 10% and 69% for predicting no change", "least_change_taken_as_resolved": "17%"}}}, "atoms_in_the_cell": {"O": 66, "Si": 32, "Zn": 2}, "density_g_per_cm3": 2.272, "youngs_modulus_gpa": 51.163, "mean_coordination": 3.941, "mean_bond_length_angstrom": 1.633, "formation_energy_ev_per_atom": -2.893, "static_dielectric_constant": 3.889, "refractive_index": 1.467, "tauc_gap_ev": 6.797, "bulk_modulus_gpa": 29.226, "shear_modulus_gpa": 21.173, "electronic_dielectric_constant": 2.129, "hse06_gap_between_levels_at_gamma_ev": 5.502, "failures": [], "structure_from_the_learned_potential": {"cubic_cell_side_angstrom": 11.56, "positions_angstrom": {"O": [[5.501, 8.55, 0.842], [1.727, 11.211, 4.366], [3.717, 2.753, 10.448], [4.66, 4.481, 3.693], [8.502, 10.722, 5.712], [10.78, 0.23, 10.329], [5.078, 9.751, 10.255], [11.33, 2.446, 8.953], [7.588, 3.71, 6.722], [5.394, 7.277, 9.885], [5.833, 0.518, 0.702], [4.035, 9.935, 4.981], [9.568, 3.819, 4.96], [5.082, 2.55, 8.156], [3.272, 7.906, 11.339], [8.218, 11.292, 11.172], [11.086, 11.523, 5.738], [0.855, 3.859, 5.911], [6.174, 9.187, 3.352], [0.384, 9.25, 8.695], [11.297, 4.973, 9.988], [9.319, 5.92, 3.111], [3.414, 1.504, 1.182], [2.911, 9.75, 8.899], [11.503, 4.588, 3.439], [2.519, 3.282, 8.182], [2.714, 6.011, 4.481], [1.366, 1.626, 10.887], [10.235, 9.78, 0.284], [6.178, 11.386, 4.818], [1.683, 5.773, 11.437], [7.772, 2.167, 0.466], [3.438, 3.786, 5.902], [9.869, 10.891, 8.025], [7.012, 5.508, 8.612], [9.975, 0.905, 1.12], [4.512, 11.134, 2.731], [4.135, 5.759, 0.976], [6.574, 1.22, 9.816], [1.199, 0.186, 8.596], [10.278, 9.0, 6.678], [3.416, 0.118, 10.594], [8.878, 6.064, 6.84], [4.216, 7.676, 3.122], [0.223, 1.913, 4.166], [9.512, 3.387, 2.064], [2.033, 7.039, 2.066], [5.348, 1.974, 2.951], [4.519, 4.89, 9.227], [9.541, 8.636, 9.488], [1.977, 8.531, 4.309], [6.904, 0.771, 7.204], [10.83, 5.37, 1.031], [6.415, 6.623, 2.103], [1.814, 1.523, 6.216], [9.985, 3.035, 11.06], [7.052, 3.7, 4.157], [1.855, 9.972, 6.586], [9.221, 4.084, 8.703], [8.148, 1.601, 5.107], [11.21, 7.431, 11.101], [8.612, 7.69, 0.201], [6.165, 4.063, 1.712], [2.189, 3.538, 3.676], [4.761, 11.53, 8.33], [6.381, 5.357, 11.165]], "Si": [[7.397, 0.34, 5.73], [1.563, 10.208, 8.163], [8.142, 3.204, 5.268], [9.94, 10.607, 6.405], [3.257, 4.475, 4.442], [2.776, 6.637, 0.667], [9.816, 11.308, 11.525], [8.21, 4.882, 7.69], [10.442, 3.642, 9.633], [9.336, 2.385, 0.814], [5.719, 5.439, 1.061], [9.878, 8.368, 11.074], [2.409, 9.91, 5.067], [4.773, 0.915, 1.864], [0.813, 0.756, 5.141], [5.231, 10.405, 3.989], [4.805, 8.338, 10.948], [5.842, 5.739, 9.666], [0.388, 1.117, 9.669], [3.957, 3.393, 8.975], [5.826, 3.491, 3.181], [2.952, 1.531, 11.182], [10.281, 4.766, 2.425], [4.046, 10.705, 9.502], [2.134, 3.086, 6.617], [7.083, 0.889, 11.307], [10.374, 9.336, 8.314], [0.675, 3.462, 4.312], [0.071, 5.883, 11.275], [5.869, 1.152, 8.366], [5.564, 8.055, 2.361], [2.695, 7.314, 3.525]], "Zn": [[8.438, 6.863, 1.773], [9.369, 5.707, 5.112]]}}, "structure_relaxed_by_dft": {"cubic_cell_side_angstrom": 11.508, "positions_angstrom": {"O": [[5.522, 8.5, 0.854], [1.749, 11.16, 4.344], [3.701, 2.763, 10.435], [4.707, 4.472, 3.73], [8.441, 10.649, 5.673], [10.712, 0.207, 10.283], [5.076, 9.756, 10.24], [11.25, 2.415, 8.875], [7.547, 3.751, 6.621], [5.365, 7.284, 9.825], [5.773, 0.519, 0.715], [4.03, 9.858, 4.996], [9.6, 3.819, 4.946], [5.041, 2.565, 8.121], [3.268, 7.91, 11.322], [8.152, 11.235, 11.125], [11.03, 11.449, 5.675], [0.867, 3.855, 5.875], [6.17, 9.131, 3.373], [0.367, 9.176, 8.668], [11.231, 4.944, 9.903], [9.319, 5.917, 3.117], [3.356, 1.491, 1.21], [2.905, 9.679, 8.878], [0.001, 4.571, 3.381], [2.48, 3.279, 8.178], [2.719, 5.974, 4.483], [1.329, 1.645, 10.839], [10.152, 9.713, 0.296], [6.137, 11.368, 4.797], [1.68, 5.756, 11.347], [7.72, 2.162, 0.475], [3.442, 3.753, 5.907], [9.829, 10.84, 7.969], [6.961, 5.513, 8.533], [9.916, 0.891, 1.133], [4.471, 11.045, 2.731], [4.111, 5.735, 0.965], [6.514, 1.226, 9.777], [1.189, 0.167, 8.567], [10.222, 8.933, 6.629], [3.376, 0.138, 10.54], [8.89, 6.068, 6.825], [4.194, 7.64, 3.106], [0.238, 1.903, 4.124], [9.473, 3.382, 2.059], [2.006, 6.982, 2.064], [5.301, 1.95, 2.975], [4.478, 4.902, 9.194], [9.45, 8.592, 9.428], [1.953, 8.485, 4.289], [6.882, 0.795, 7.173], [10.779, 5.35, 0.999], [6.395, 6.561, 2.116], [1.791, 1.508, 6.21], [9.937, 3.006, 11.001], [7.12, 3.663, 4.039], [1.834, 9.908, 6.567], [9.133, 4.043, 8.655], [8.159, 1.597, 5.092], [11.144, 7.401, 11.019], [8.534, 7.616, 0.179], [6.091, 4.005, 1.66], [2.233, 3.503, 3.661], [4.717, 11.488, 8.27], [6.367, 5.362, 11.1]], "Si": [[7.369, 0.352, 5.701], [1.553, 10.134, 8.145], [8.159, 3.204, 5.205], [9.888, 10.541, 6.351], [3.287, 4.447, 4.447], [2.757, 6.616, 0.66], [9.748, 11.244, 11.484], [8.169, 4.883, 7.635], [10.371, 3.611, 9.567], [9.286, 2.373, 0.816], [5.692, 5.409, 1.047], [9.798, 8.316, 11.01], [2.403, 9.85, 5.056], [4.718, 0.898, 1.884], [0.815, 0.747, 5.109], [5.211, 10.344, 3.995], [4.801, 8.333, 10.914], [5.812, 5.746, 9.607], [0.365, 1.102, 9.623], [3.923, 3.401, 8.958], [5.825, 3.461, 3.153], [2.913, 1.542, 11.154], [10.258, 4.754, 2.406], [4.024, 10.67, 9.462], [2.122, 3.07, 6.608], [7.019, 0.888, 11.265], [10.311, 9.274, 8.264], [0.705, 3.448, 4.277], [0.068, 5.857, 11.186], [5.826, 1.164, 8.321], [5.56, 8.003, 2.375], [2.677, 7.266, 3.516]], "Zn": [[8.415, 6.828, 1.777], [9.398, 5.717, 5.099]]}}, "run_times": ["melt and quench on the learned potential PET-MAD-S 1.6 (with VASP's single points, to correct its pressure), 6 runs (100 to 101 atoms): 3,277 to 8,249 s each on 4 vCPUs (AMD EPYC, Intel Xeon).", "r²SCAN+rVV10 relaxation in VASP, 6 runs (100 to 101 atoms): 782 to 1,248 s each on 16 vCPUs (AMD EPYC, Intel Xeon).", "r²SCAN response to a field in VASP, 4 runs (100 to 101 atoms): 673 to 1,471 s each on 16 vCPUs (AMD EPYC, Intel Xeon).", "r²SCAN response to a field in VASP (again, by damped steps, as the Born charges had missed their sum rule), 2 runs (100 to 101 atoms): 1,385 to 2,430 s each on 16 vCPUs (AMD EPYC).", "r²SCAN+rVV10 force constants in VASP, 4 runs (100 to 101 atoms): 1,100 to 1,558 s each on 16 vCPUs (AMD EPYC).", "r²SCAN+rVV10 elastic constants in VASP, 6 runs (100 to 101 atoms): 1,368 to 2,342 s each on 16 vCPUs (AMD EPYC, Intel Xeon).", "HSE06 levels in VASP, 4 runs (100 to 101 atoms): 155 to 209 s each on 16 vCPUs (AMD EPYC, Intel Xeon).", "r²SCAN optical spectrum in VASP, 4 runs (100 to 101 atoms): 340 to 589 s each on 16 vCPUs (AMD EPYC, Intel Xeon)."]}